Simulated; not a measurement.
{"formula": "SrLaAuO3", "space_group": "Cmcm", "property": "lattice thermal conductivity", "of": {"temperature_K": 300}, "method": {"name": "harmonic phonons by finite displacements in r²SCAN", "program": "Our DFT code for the forces and phonopy 4.13 for the interpolation, with our own scripts for the force constants and sums", "known_error": "In our tests of r²SCAN, 11 of 136 crystals with a measured structure had an imaginary mode, and in 7 crystals whose lowest mode was at 20i to 73i cm⁻¹, VASP's lay within 9 cm⁻¹ of it."}, "notes": ["Wavevectors q are in the reciprocal axes of the conventional cell. After ≡ comes the shortest equivalent one.", "The values leave out spin–orbit coupling.", "The remaining notes are on the crystal's structure and ground state.", "In our tests on compounds of Rh, Ir, Pd, Pt or Au with oxygen or a halogen, the gap in r²SCAN was typically 30 to 50% narrower than HSE06's, which may itself be too wide.", "With spin–orbit coupling a gap in r²SCAN is usually too narrow, so it needn't be nearer the real one than the gap without."], "structure": {"cell": {"a": 3.955, "b": 13.346, "c": 8.672}, "sites": [["Sr", "4c", 0, 0.3208, 0.25], ["La", "4a", 0, 0, 0], ["Au", "4c", 0, 0.623, 0.25], ["O", "4c", 0, 0.9254, 0.25], ["O", "8f", 0, 0.3834, 0.52]], "relaxed_in": "r²SCAN", "starting_structure": "a calculated one from the Open Quantum Materials Database"}, "values": {"conductivity_W_per_m_K": null}, "ground_state": {"method": "r²SCAN", "program": "our DFT code", "energy_above_hull_meV_per_atom": 95, "magnetic_order": "none"}, "notes_on_the_results": {"notes": ["No conductivity was calculated, since the Boltzmann equation needs every phonon to be real.", "There are imaginary modes at 1 of the 6 wavevectors that were calculated. The lowest calculated mode is 27i cm⁻¹ at the zone-boundary point q = (1, 0, 0) ≡ (0, 1, 0). It has 45% of its kinetic energy on Au, 29% on La, 14% on Sr and 12% on O, and moves the atoms mostly along c. So the crystal would distort at 0 K, unless zero-point motion prevents it. Heat can make such a structure stable, which harmonic phonons can't show."]}, "run_times": {"this_property": ["Our DFT code, r²SCAN single point, 15 runs (12 atoms, 80 k-points): 20 to 31 s each on 4 vCPUs, summing to 5.8 min.", "Our DFT code, r²SCAN single point, 41 runs (24 atoms, 40 k-points): 12 to 23 s each on 16 vCPUs, summing to 12 min.", "Our DFT code, r²SCAN DFPT permittivity and Born charges with their ground state (12 atoms, 81 k-points, further k-points of its own for the field's response): 12 s on 16 vCPUs (AMD EPYC).", "phonopy, phonon spectrum and thermal properties from given force constants (12 atoms): 3 s on 4 vCPUs (AMD EPYC).", "phonopy, phonon density of states from given force constants (12 atoms): 2 s on 4 vCPUs (AMD EPYC).", "Together these used 3.6 vCPU-hours."]}}